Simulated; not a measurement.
{"formula": "ZnAu2F8", "space_group": "P2_1/c", "property": "surface energy and band edges", "of": {"face": "(0 0 1)", "termination": "F, with F at 0.31 Å and Au at 0.59 Å beneath it as cut"}, "method": {"name": "r²SCAN on a slab, with HSE06 for the band edges that are marked so", "program": "dft", "known_error": "In our tests on ten faces, ionisation energies were on average 0.4 eV off in HSE06 and 0.8 in r²SCAN, and up to 1.1 and 1.7 too low (MgO), and seven faces' affinities 0.3 and 0.4 eV off on average, and up to 0.9 and 1.2; the surface energy is untested."}, "notes": ["The band edges are the crystal's own, and leave out the face's states in the gap.", "The cut breaks 13.2 Au–F (1.90 to 1.94 Å) bonds per nm², for the two new faces together.", "The slab is bare and stoichiometric. A learned potential (PET-OMat) chose its cut and starting positions, from which r²SCAN relaxed it, with its middle held. A reconstruction may have been missed.", "The values leave out spin–orbit coupling.", "The remaining notes are on the crystal's structure and ground state.", "In our tests on compounds of Rh, Ir, Pd, Pt or Au with oxygen or a halogen, the gap in r²SCAN was typically 30 to 50% narrower than HSE06's, which may itself be too wide."], "caution": "Some of these results are doubtful; see the notes after them.", "values": {"surface_energy_J_per_m2": 0.4, "ionisation_energy_eV": 9.26, "electron_affinity_eV": 6.95, "ionisation_energy_hse06_eV": 10.47, "electron_affinity_hse06_eV": 6.54, "gap_at_face_eV": 2.03, "filled_surface_states_above_valence_top_eV": 0.28, "tensile_surface_stress_averaged_over_directions_N_per_m": -0.4, "outer_atoms_move_out_from_slab_middle_A": {"F": 0.2}}, "structure": {"cell": {"a": 5.517, "b": 5.509, "c": 10.777, "beta": 109.73}, "sites": [["Zn", "2a", 0, 0, 0], ["Au", "4e", 0.3673, 0.2057, 0.3367], ["F", "4e", 0.0674, 0.1004, 0.1914], ["F", "4e", 0.1657, 0.2052, 0.4561], ["F", "4e", 0.329, 0.6902, 0.5199], ["F", "4e", 0.4357, 0.7006, 0.2783]], "relaxed_in": "r²SCAN", "starting_structure": "a measured one from the Crystallography Open Database", "slab": {"atoms": 66, "thickness_A": 30.4, "surface_cell": {"a": 5.52, "b": 5.51, "gamma": 90.0}}}, "ground_state": {"method": "r²SCAN", "program": "dft", "energy_above_hull_meV_per_atom": 0, "magnetic_order": "none"}, "notes_on_the_results": {"notes": ["Relaxing forms new Au–F bonds of 1.89 Å in place of severed ones.", "It moves F atoms by up to 2.5 Å, so the values are of a face that has rearranged, and may no longer end as it was cut.", "The remaining notes are on the crystal's structure and ground state.", "Learned potentials relaxed some other structures of this formula and put them higher, and DFT didn't calculate them, so one may still be lower."]}, "run_times": {"this_property": ["The learned potential PET-OMat, first guess at the structure, which DFT may not use (22 atoms): 11 s on 4 vCPUs (Intel Xeon).", "The learned potential PET-OMat, screening and relaxations of candidate slabs, 3 runs (at most 128 atoms): from 2.7 min (1 face) to 6.4 min (14 faces) on 16 vCPUs, summing to 12 min.", "r²SCAN relaxation in a fixed cell, 6 runs (cell with vacuum): from 27 s (44 atoms, 9 k-points, 7 steps) to 62 s (110 atoms, 6 k-points, 4 steps) on 16 vCPUs (AMD EPYC), summing to 4.3 min.", "r²SCAN single point, 7 runs (cell with vacuum): from 21 s (44 atoms, 8 k-points) to 73 s (110 atoms, 8 k-points) on 16 vCPUs (AMD EPYC), summing to 4.2 min.", "r²SCAN single point, 5 runs: from 16 s (22 atoms, 40 k-points) to 50 s (44 atoms, 6 k-points, cell with vacuum) on 4 vCPUs (AMD EPYC), summing to 2.2 min.", "r²SCAN single point with band energies, 3 runs (cell with vacuum): from 72 s (66 atoms, 8 k-points, bands at 22 k-points) to 3.2 min (110 atoms, 8 k-points, bands at 22 k-points) on 16 vCPUs (AMD EPYC), summing to 5.7 min.", "r²SCAN single point with band energies, 2 runs (22 atoms, bands at 1 k-point): 10 s (24 k-points) and 14 s (32 k-points) on 4 vCPUs (AMD EPYC).", "HSE06 single point with band energies (22 atoms, 32 k-points, bands at 1 k-point): 25 s on 16 vCPUs (AMD EPYC).", "HSE06 single point, 3 runs (cell with vacuum): from 73 s (44 atoms, 9 k-points) to 2.9 min (66 atoms, 6 k-points) on 16 vCPUs (AMD EPYC), summing to 5.5 min.", "Together these used 8.9 vCPU-hours.", "These runs were for 3 cuts of its faces together."]}}